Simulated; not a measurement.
{"formula": "AcTeI", "space_group": "Pmmn", "property": "one free layer's structure and bands, and the energy to peel it off the crystal", "method": {"name": "r²SCAN+rVV10, with HSE06 for the gap that is marked so", "program": "dft", "known_error": "In our tests its exfoliation energies lay within the wide scatter of measurements for three crystals and 35% under the one measurement for a fourth, the gaps of 11 monolayers were on average a fifth narrower than tunnelling spectra give on a substrate (which itself narrows them), and the ionisation energies of three dichalcogenides were within 0.15 eV of the usual values on a substrate, so that with the narrow gaps their affinities came out 0.4 to 0.6 eV too large, while wide-gap BN's ionisation energy was 1.5 eV too small. Those tests were all without HSE06."}, "notes": ["The layer's other figures leave out spin–orbit coupling.", "The shortest contact between the crystal's layers is Te–I.", "The layer was relaxed with about 14 Å of vacuum between its images, keeping its symmetry, and wasn't tested for distortions or unstable vibrations. Its cell is converged to about 0.3% by its stress, with any steps made between relaxations in fixed cells.", "The space group and the ground state are the bulk crystal's, as are the sizes of the errors in the later notes, though their warnings about the method hold for the layer too.", "The remaining notes are on the crystal's structure and ground state.", "The gap in r²SCAN+rVV10 is typically 20 to 30% too narrow, by our tests.", "With spin–orbit coupling a gap in r²SCAN+rVV10 is usually too narrow, so it needn't be nearer the real one than the gap without."], "caution": "Some of these results are doubtful; see the notes after them.", "structure": {"free_layer": {"layer_group_in_its_standard_setting": "pmmn", "cell": {"a": 4.818, "b": 6.51, "gamma": 90.0}, "columns": ["element", "x", "y", "height_Å"], "atoms": [["Ac", 0.25, 0.25, -1.403], ["Ac", 0.75, 0.75, 1.403], ["Te", 0.25, 0.75, -0.905], ["Te", 0.75, 0.25, 0.905], ["I", 0.75, 0.25, -3.639], ["I", 0.25, 0.75, 3.639]], "relaxed_in": "r²SCAN+rVV10"}, "bulk_crystal": {"origin_choice": 2, "cell": {"a": 4.877, "b": 6.477, "c": 8.756}, "sites": [["Ac", "2a", 0.25, 0.25, 0.164], ["Te", "2b", 0.25, 0.75, 0.0956], ["I", "2b", 0.25, 0.75, 0.5829]], "relaxed_in": "r²SCAN+rVV10", "starting_structure": "a calculated one from the Alexandria database"}}, "values": {"exfoliation_energy_meV_per_Å2": 12.7, "exfoliation_energy_meV_per_atom": 67, "layer_band_gap_eV": 2.72, "layer_gap_is_direct": true, "layer_valence_top_at": "Γ", "layer_conduction_bottom_at": "Γ", "layer_band_gap_hse06_eV": 3.06, "layer_band_gap_with_spin_orbit_eV": 2.51, "layer_ionisation_energy_eV": 6.21, "layer_electron_affinity_eV": 3.49, "layer_magnetic_order": "none", "layer_thickness_between_outermost_nuclei_Å": 7.28, "layer_strain_when_freed_percent": {"least": -1.2, "greatest": 0.5}, "layer_spacing_in_the_crystal_Å": 8.76, "shortest_contact_between_layers_Å": 4.27}, "ground_state": {"method": "r²SCAN+rVV10", "program": "dft", "energy_above_hull_meV_per_atom": 96, "magnetic_order": "none"}, "notes_on_the_results": {"notes": ["Where the edges lie is less sure than the gap, since other valleys may come close.", "In HSE06, by the DFT code, at the same positions and without spin–orbit coupling, the layer's gap is 3.06 eV, direct or nearly so. The crystal's gap in HSE06 is 2.82 eV.", "In the DFT code's r²SCAN+rVV10, the layer's gap is 2.51 eV with spin–orbit coupling and 2.72 eV without.", "The remaining notes are on the crystal's structure and ground state.", "The crystal's relaxation began in space group P2_1/m with 6 atoms in the primitive cell, and ended within 0.03 Å of the higher symmetry of space group Pmmn."]}, "run_times": {"this_property": ["r²SCAN+rVV10 single point, 6 runs (6 atoms): from 34 s to 82 s (both of those: 80 k-points) on 4 vCPUs (Intel Xeon), summing to 5.5 min.", "r²SCAN+rVV10 relaxation in a fixed cell, 4 runs (6 atoms, 20 k-points, cell with vacuum, 4 steps): 2.0 to 2.7 min each on 4 vCPUs (Intel Xeon), summing to 9.4 min.", "r²SCAN+rVV10 single point with band energies, 2 runs (6 atoms, bands at 42 k-points, cell with vacuum): 20 s (16 k-points) and 27 s (20 k-points) on 16 vCPUs (Intel Xeon).", "r²SCAN+rVV10 single point with band energies, 4 runs (6 atoms, cell with vacuum): from 69 s (20 k-points, bands at 17 k-points) to 85 s (20 k-points, bands at 26 k-points) on 4 vCPUs (Intel Xeon), summing to 5.1 min.", "HSE06 single point with band energies (6 atoms, 18 k-points, bands at 6 k-points): 35 s on 32 vCPUs (Intel Xeon).", "HSE06 single point with band energies (6 atoms, 40 k-points, bands at 2 k-points): 44 s on 16 vCPUs (Intel Xeon).", "r²SCAN+rVV10+SOC single point with band energies, 2 runs (6 atoms, 12 k-points, cell with vacuum): 92 s (bands at 12 k-points) and 4.2 min (with a search for the band edges over many further k-points) on 16 vCPUs (Intel Xeon).", "Together these used 3.6 vCPU-hours."]}}